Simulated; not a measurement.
{"material": "KTaO₃/KTa₀.₇₅Nb₀.₂₅O₃ on SrHfO₃(001)", "family": "junctions of perovskite oxides", "design": {"substrate": "SrHfO3", "face": "001", "first": "KTaO3", "second": "KTa0.75Nb0.25O3"}, "junction": "KTaO₃/KTa₀.₇₅Nb₀.₂₅O₃ on SrHfO₃(001)", "structure": "perovskite", "substrate": "SrHfO₃", "face": "(001)", "method": {"program": "dft", "version": "0.2.0 for most permittivities and relaxations of superlattices", "settings": "PAW at 520 eV. Each layer is relaxed in r²SCAN as a strained bulk crystal. Its band edges are those of a dielectric-dependent hybrid, which is PBE0 with its share of exact exchange set once to the inverse of the layer's electronic permittivity in r²SCAN. r²SCAN adds the shifts from a finer k-mesh and from spin–orbit coupling. The potentials at the atoms of an r²SCAN superlattice line up the two layers, whose middles are held while the interfaces relax, and the barriers are the mean of its two interfaces'."}, "check_against_measurements": {"summary": "The barrier for holes was compared with five measured junctions (Schafranek et al., 2011; Treske et al., 2015; Baniecki et al., 2017; Kim et al., 2019; Hoffmann et al., 2026), which are too few for a verdict. Two of the five are photoemission values that their authors think 0.3 and 0.4 eV too small, and two more junctions were left out since laboratories disagree. Its mean error was 0.58 eV in a value, more than the measured values' mean size of 0.34 eV, and 0.43 eV in a change between two junctions, which beats predicting no change (0.73 eV) only through one of the five. Two barriers calculated as 1.1 eV were measured as 0.16 and 0.30 eV, and one calculated as −0.54 eV as 0.15 eV. HSE06, which hadn't been chosen beforehand, did better on the same five, with 0.37 eV in a value and 0.16 eV in a change. The barrier for electrons did worse than predicting no change, with a mean error of 1.2 eV on six junctions, whose values were derived from valence offsets and gaps, or from tunnelling fits that their authors call underestimates (Kim et al., 2017 and 2019; Cho et al., 2021). Alloys and the gaps are unchecked.", "properties": {"barrier for holes": {"bar": "missed, with too few cases, an error in a change of 0.43 eV, against a bar of 0.35 and 0.73 for predicting no change, and an error in a value of 0.58 eV, against a bar of 0.17", "least_change_taken_as_resolved": "0.75 eV"}}, "failed": {"barrier for electrons": "an error in a change of 0.83 eV, against a bar of 0.13 and 0.27 for predicting no change"}}, "warnings": "An alloy is one small ordered cell, the interfaces are undoped, and the atoms don't vibrate. Whether a layer could be grown, or would relax its strain, separate or take another structure, is untested. Each bulk layer keeps a centre of inversion, so a ferroelectric is calculated unpolarised. The superlattice's free planes can polarise. In five junctions with a titanate, barring their moves in the plane changed the r²SCAN line-up by up to 0.05 eV. Relaxed in the DFT code's r²SCAN, eleven alloys' lattice constants lay from 0.1% below to 0.8% above the interpolated ones, so an alloy's strains can be out by that much. Two B cations in equal amounts are in rock-salt order, whose gap may be far from a random alloy's. The layers share an AO plane at one interface and a BO₂ plane at the other, and the barriers are the mean of the two. Those planes leave no charge even where the cations' valences differ, so any electron gas is left out.", "definitions": "The barrier for electrons is the second layer's conduction edge less the first's, and that for holes is the first's valence edge less the second's. Of the four methods, the last is the result, and the only one that the check against measurements speaks of. The substrate only sets the lattice in the plane. Strain is positive under tension, against a lattice that in an alloy is interpolated linearly between calculated ones.", "barriers_from_the_first_layer_into_the_second_eV": {"r²SCAN": {"electrons": -0.309, "holes": -0.009}, "HSE06": {"electrons": -0.341, "holes": -0.009}, "dielectric-dependent hybrid": {"electrons": -0.355, "holes": -0.055}, "that hybrid with spin–orbit coupling": {"electrons": -0.263, "holes": -0.056}}, "calculated_alignment": "between straddling and staggered, as one barrier is under 0.1 eV", "layers": [{"material": "KTaO₃", "is_an_ordered_model_of_an_alloy": false, "strains_along_the_cell_vectors_in_the_plane_percent": [2.43, 2.43], "principal_strains_in_the_plane_percent": [2.43, 2.43], "strain_along_the_growth_percent": -0.81, "mean_bonds_A": {"Ta–O": 2.022}, "mean_B_O_B_angles_degrees": {"in the plane": 180.0, "across the plane": 180.0}, "electronic_permittivity_r2scan": 4.99, "share_of_exact_exchange": 0.2, "orbitals_of_the_edges_r2scan": {"valence": {"O 2p": 1.0}, "conduction": {"Ta 5d": 1.0}}, "gap_eV": {"r²SCAN": 2.45, "HSE06": 3.391, "dielectric-dependent hybrid": 3.701, "that hybrid with spin–orbit coupling": 3.568}, "structure_before_relaxing_A": {"symbols": ["O", "O", "O", "O", "O", "O", "O", "O", "O", "O", "O", "O", "Ta", "Ta", "Ta", "Ta", "K", "K", "K", "K"], "cell": [[5.78, 0.0, 0.0], [0.0, 5.78, 0.0], [0.0, 0.0, 7.865969]], "positions": [[1.3005, 1.5895, -0.196659], [4.1905, 1.3005, 0.196659], [1.5895, 4.4795, -0.196659], [4.4795, 4.1905, 0.196659], [0.288985, 0.0, 1.966492], [2.601015, 2.89, 1.966492], [1.3005, 1.5895, 4.129644], [4.1905, 1.3005, 3.736325], [1.5895, 4.4795, 4.129644], [4.4795, 4.1905, 3.736325], [-0.288985, 0.0, 5.899477], [3.178985, 2.89, 5.899477], [0.0, 0.0, 0.0], [2.89, 2.89, 0.0], [0.0, 0.0, 3.932984], [2.89, 2.89, 3.932984], [2.89, 0.0, 1.966492], [0.0, 2.89, 1.966492], [2.89, 0.0, 5.899477], [0.0, 2.89, 5.899477]]}, "structure_after_relaxing_A": {"symbols": ["O", "O", "O", "O", "O", "O", "O", "O", "O", "O", "O", "O", "Ta", "Ta", "Ta", "Ta", "K", "K", "K", "K"], "cell": [[5.78, 0.0, 0.0], [0.0, 5.78, 0.0], [0.0, 0.0, 7.91509]], "positions": [[1.445002, 1.444998, 7.915083], [4.335002, 1.445002, 7e-06], [1.444998, 4.334998, 7.915083], [4.334998, 4.335002, 7e-06], [2.1e-05, 0.0, 1.978772], [2.889979, 2.89, 1.978772], [1.445002, 1.444998, 3.957552], [4.335002, 1.445002, 3.957538], [1.444998, 4.334998, 3.957552], [4.334998, 4.335002, 3.957538], [5.779979, -0.0, 5.936317], [2.890021, 2.89, 5.936317], [0.0, 0.0, 0.0], [2.89, 2.89, 0.0], [0.0, 0.0, 3.957545], [2.89, 2.89, 3.957545], [2.89, 1.1e-05, 1.978772], [-0.0, 2.890011, 1.978772], [2.89, -1.1e-05, 5.936317], [0.0, 2.889989, 5.936317]]}}, {"material": "KTa₀.₇₅Nb₀.₂₅O₃", "is_an_ordered_model_of_an_alloy": true, "strains_along_the_cell_vectors_in_the_plane_percent": [2.39, 2.39], "principal_strains_in_the_plane_percent": [2.39, 2.39], "strain_along_the_growth_percent": -0.81, "mean_bonds_A": {"Ta–O": 2.021, "Nb–O": 2.025}, "mean_B_O_B_angles_degrees": {"in the plane": 180.0, "across the plane": 180.0}, "electronic_permittivity_r2scan": 5.2, "share_of_exact_exchange": 0.192, "orbitals_of_the_edges_r2scan": {"valence": {"O 2p": 1.0}, "conduction": {"O 2p": 0.005, "Ta 5d": 0.429, "Nb 4d": 0.564}}, "gap_eV": {"r²SCAN": 2.133, "HSE06": 3.041, "dielectric-dependent hybrid": 3.292, "that hybrid with spin–orbit coupling": 3.248}, "structure_before_relaxing_A": {"symbols": ["O", "O", "O", "O", "O", "O", "O", "O", "O", "O", "O", "O", "Ta", "Ta", "Ta", "Nb", "K", "K", "K", "K"], "cell": [[5.78, 0.0, 0.0], [0.0, 5.78, 0.0], [0.0, 0.0, 7.870599]], "positions": [[1.3005, 1.5895, -0.196771], [4.1905, 1.3005, 0.196771], [1.5895, 4.4795, -0.196771], [4.4795, 4.1905, 0.196771], [0.288991, 0.0, 1.96765], [2.601009, 2.89, 1.96765], [1.3005, 1.5895, 4.13207], [4.1905, 1.3005, 3.738529], [1.5895, 4.4795, 4.13207], [4.4795, 4.1905, 3.738529], [-0.288991, 0.0, 5.902949], [3.178991, 2.89, 5.902949], [0.0, 0.0, 0.0], [2.89, 2.89, 0.0], [0.0, 0.0, 3.9353], [2.89, 2.89, 3.9353], [2.89, 0.0, 1.96765], [0.0, 2.89, 1.96765], [2.89, 0.0, 5.902949], [0.0, 2.89, 5.902949]]}, "structure_after_relaxing_A": {"symbols": ["O", "O", "O", "O", "O", "O", "O", "O", "O", "O", "O", "O", "Ta", "Ta", "Ta", "Nb", "K", "K", "K", "K"], "cell": [[5.78, 0.0, 0.0], [0.0, 5.78, 0.0], [2e-06, 1.2e-05, 7.917953]], "positions": [[1.445743, 1.445751, 7.917944], [4.334262, 1.445742, 3.7e-05], [1.44574, 4.334269, 7.917916], [4.334259, 4.334261, 9e-06], [4.9e-05, 4.7e-05, 1.97758], [2.889961, 2.89001, 1.980407], [1.441626, 1.441636, 3.958984], [4.338379, 1.441641, 3.958932], [1.441623, 4.338371, 3.959021], [4.338377, 4.338376, 3.958969], [5.779954, -3.5e-05, 5.940373], [2.890041, 2.890002, 5.937546], [-0.0, 0.0, -0.0], [2.89, 2.89, -0.0], [1e-06, 6e-06, 3.958977], [2.890001, 2.890006, 3.958977], [2.890007, -0.0, 1.983272], [1.1e-05, 2.89009, 1.983267], [2.889995, 1.2e-05, 5.934681], [-9e-06, 2.889922, 5.934686]]}}], "superlattice": {"thicknesses_A": {"KTa₀.₇₅Nb₀.₂₅O₃": 21.8, "KTaO₃": 25.7}, "atoms_held": [1, 3, 6, 8, 11, 14, 17, 20, 23, 26, 29, 31, 34, 36, 39, 42, 45, 48, 51, 53, 56, 59, 63, 66, 70, 73, 76, 79, 82, 85, 89, 92, 95, 98, 102, 105, 108, 111, 115, 118], "structure_before_relaxing_A": {"symbols": ["O", "O", "O", "O", "O", "O", "O", "O", "O", "O", "O", "O", "O", "O", "O", "O", "O", "O", "O", "O", "O", "O", "O", "O", "O", "O", "O", "O", "O", "O", "O", "O", "O", "Ta", "Ta", "Ta", "Ta", "Ta", "Ta", "Ta", "Ta", "Nb", "Nb", "Nb", "K", "K", "K", "K", "K", "K", "K", "K", "K", "K", "K", "O", "O", "O", "O", "O", "O", "O", "O", "O", "O", "O", "O", "O", "O", "O", "O", "O", "O", "O", "O", "O", "O", "O", "O", "O", "O", "O", "O", "O", "O", "O", "O", "O", "O", "O", "O", "O", "O", "O", "Ta", "Ta", "Ta", "Ta", "Ta", "Ta", "Ta", "Ta", "Ta", "Ta", "Ta", "Ta", "Ta", "K", "K", "K", "K", "K", "K", "K", "K", "K", "K", "K", "K", "K"], "cell": [[5.78, 0.0, 0.0], [0.0, 5.78, 0.0], [6e-06, 3.3e-05, 47.498413]], "positions": [[1.445746, 1.445772, 47.498404], [1.445743, 1.445751, 7.917944], [1.445745, 1.445763, 15.835897], [4.334264, 1.445754, 7.91799], [4.334266, 1.445766, 15.835943], [1.445743, 4.33429, 47.498376], [1.44574, 4.334269, 7.917916], [1.445742, 4.334281, 15.835869], [4.334261, 4.334273, 7.917962], [4.334263, 4.334285, 15.835915], [4.9e-05, 4.7e-05, 1.97758], [5.1e-05, 5.9e-05, 9.895533], [5.3e-05, 7.1e-05, 17.813486], [2.889961, 2.89001, 1.980407], [2.889963, 2.890022, 9.89836], [2.889965, 2.890034, 17.816313], [1.441626, 1.441636, 3.958984], [1.441628, 1.441648, 11.876937], [1.44163, 1.44166, 19.79489], [4.338379, 1.441641, 3.958932], [4.338381, 1.441653, 11.876885], [4.338383, 1.441665, 19.794838], [1.441623, 4.338371, 3.959021], [1.441625, 4.338383, 11.876974], [1.441627, 4.338395, 19.794927], [4.338377, 4.338376, 3.958969], [4.338379, 4.338388, 11.876922], [4.338381, 4.3384, 19.794875], [5.779954, 5.779965, 5.940373], [5.779956, 5.779977, 13.858326], [2.890041, 2.890002, 5.937546], [2.890043, 2.890014, 13.855499], [2.890045, 2.890026, 21.773452], [-0.0, 0.0, -0.0], [2e-06, 1.2e-05, 7.917953], [4e-06, 2.4e-05, 15.835906], [2.890002, 2.890012, 7.917953], [2.890004, 2.890024, 15.835906], [1e-06, 6e-06, 3.958977], [3e-06, 1.8e-05, 11.87693], [5e-06, 3e-05, 19.794883], [2.890001, 2.890006, 3.958977], [2.890003, 2.890018, 11.87693], [2.890005, 2.89003, 19.794883], [2.890007, 5.78, 1.983272], [2.890009, 1.2e-05, 9.901225], [2.890011, 2.4e-05, 17.819178], [1.1e-05, 2.89009, 1.983267], [1.3e-05, 2.890102, 9.90122], [1.5e-05, 2.890114, 17.819173], [2.889995, 1.2e-05, 5.934681], [2.889997, 2.4e-05, 13.852634], [5.779991, 2.889922, 5.934686], [5.779993, 2.889934, 13.852639], [5.779995, 2.889946, 21.770592], [1.445008, 1.445031, 23.753136], [1.445007, 1.445031, 31.668226], [1.445008, 1.445031, 39.583316], [4.335008, 1.445035, 23.75315], [4.335008, 1.445035, 31.66824], [4.335008, 1.445035, 39.58333], [4.335002, 1.445002, 7e-06], [1.445004, 4.335031, 23.753136], [1.445004, 4.335031, 31.668226], [1.445004, 4.335031, 39.583316], [4.335003, 4.335035, 23.75315], [4.335003, 4.335035, 31.66824], [4.335003, 4.335035, 39.58333], [4.334998, 4.335002, 7e-06], [2.7e-05, 3.3e-05, 25.731915], [2.7e-05, 3.3e-05, 33.647005], [2.7e-05, 3.3e-05, 41.562095], [2.889984, 2.890033, 25.731915], [2.889984, 2.890033, 33.647005], [2.889984, 2.890033, 41.562095], [1.445008, 1.445031, 27.710695], [1.445008, 1.445031, 35.625785], [1.445007, 1.445031, 43.540875], [4.335008, 1.445035, 27.710681], [4.335008, 1.445035, 35.625771], [4.335008, 1.445035, 43.540861], [1.445004, 4.335031, 27.710695], [1.445004, 4.335031, 35.625785], [1.445004, 4.335031, 43.540875], [4.335004, 4.335035, 27.710681], [4.335004, 4.335035, 35.625771], [4.335004, 4.335035, 43.540861], [5.779984, 3.3e-05, 21.77437], [5.779984, 3.3e-05, 29.68946], [5.779985, 3.3e-05, 37.60455], [5.779985, 3.3e-05, 45.51964], [2.890026, 2.890033, 29.68946], [2.890026, 2.890033, 37.60455], [2.890026, 2.890033, 45.51964], [6e-06, 3.3e-05, 23.753143], [6e-06, 3.3e-05, 31.668233], [6e-06, 3.3e-05, 39.583323], [2.890005, 2.890033, 23.753143], [2.890006, 2.890033, 31.668233], [2.890006, 2.890033, 39.583323], [2.89, 2.89, 0.0], [6e-06, 3.3e-05, 27.710688], [6e-06, 3.3e-05, 35.625778], [6e-06, 3.3e-05, 43.540868], [2.890006, 2.890033, 27.710688], [2.890006, 2.890033, 35.625778], [2.890006, 2.890033, 43.540868], [2.890006, 4.4e-05, 25.731915], [2.890006, 4.4e-05, 33.647005], [2.890006, 4.4e-05, 41.562095], [6e-06, 2.890044, 25.731915], [6e-06, 2.890044, 33.647005], [6e-06, 2.890044, 41.562095], [2.890006, 2.2e-05, 21.77437], [2.890005, 2.2e-05, 29.68946], [2.890005, 5.780022, 37.60455], [2.890006, 5.780022, 45.51964], [6e-06, 2.890022, 29.68946], [6e-06, 2.890022, 37.60455], [6e-06, 2.890022, 45.51964]]}, "structure_after_relaxing_A": {"symbols": ["O", "O", "O", "O", "O", "O", "O", "O", "O", "O", "O", "O", "O", "O", "O", "O", "O", "O", "O", "O", "O", "O", "O", "O", "O", "O", "O", "O", "O", "O", "O", "O", "O", "Ta", "Ta", "Ta", "Ta", "Ta", "Ta", "Ta", "Ta", "Nb", "Nb", "Nb", "K", "K", "K", "K", "K", "K", "K", "K", "K", "K", "K", "O", "O", "O", "O", "O", "O", "O", "O", "O", "O", "O", "O", "O", "O", "O", "O", "O", "O", "O", "O", "O", "O", "O", "O", "O", "O", "O", "O", "O", "O", "O", "O", "O", "O", "O", "O", "O", "O", "O", "Ta", "Ta", "Ta", "Ta", "Ta", "Ta", "Ta", "Ta", "Ta", "Ta", "Ta", "Ta", "Ta", "K", "K", "K", "K", "K", "K", "K", "K", "K", "K", "K", "K", "K"], "cell": [[5.78, 0.0, 0.0], [0.0, 5.78, 0.0], [6e-06, 3.3e-05, 47.498413]], "positions": [[1.44573, 1.44578, 47.498525], [1.445743, 1.445751, 7.917944], [1.445767, 1.445756, 15.835963], [4.334264, 1.445754, 7.91799], [4.334244, 1.445759, 15.836009], [1.445727, 4.334282, 47.498497], [1.44574, 4.334269, 7.917916], [1.445764, 4.334288, 15.835935], [4.334261, 4.334273, 7.917962], [4.334241, 4.334292, 15.835981], [4.9e-05, 4.7e-05, 1.97807], [5.1e-05, 5.9e-05, 9.895533], [5.3e-05, 7.1e-05, 17.813349], [2.889961, 2.89001, 1.978745], [2.889963, 2.890022, 9.89836], [2.889965, 2.890034, 17.816571], [1.441718, 1.44173, 3.958724], [1.441628, 1.441648, 11.876937], [1.44175, 1.441989, 19.795125], [4.338287, 1.441735, 3.958672], [4.338381, 1.441653, 11.876885], [4.338263, 1.441994, 19.795073], [1.441715, 4.338277, 3.958761], [1.441625, 4.338383, 11.876974], [1.441747, 4.338066, 19.795162], [4.338285, 4.338282, 3.958709], [4.338379, 4.338388, 11.876922], [4.338261, 4.338071, 19.79511], [5.779954, 5.779965, 5.940444], [5.779956, 5.779977, 13.858326], [2.890041, 2.890002, 5.937136], [2.890043, 2.890014, 13.855499], [2.890045, 2.890026, 21.775295], [0.0, 0.0, 0.001132], [2e-06, 1.2e-05, 7.917953], [4e-06, 2.4e-05, 15.835943], [2.890002, 2.890012, 7.917953], [2.890004, 2.890024, 15.836052], [1e-06, 6e-06, 3.959105], [3e-06, 1.8e-05, 11.87693], [5e-06, 3e-05, 19.795043], [2.890001, 2.890006, 3.958183], [2.890003, 2.890018, 11.87693], [2.890005, 2.89003, 19.79519], [2.890007, 5.78, 1.983422], [2.890009, 1.2e-05, 9.901225], [2.890011, 2.4e-05, 17.819383], [1.1e-05, 2.89009, 1.98343], [1.3e-05, 2.890102, 9.90122], [1.5e-05, 2.890114, 17.819317], [2.889995, 1.2e-05, 5.934559], [2.889997, 2.4e-05, 13.852634], [5.779991, 2.889922, 5.934566], [5.779993, 2.889934, 13.852639], [5.779995, 2.889946, 21.769819], [1.445359, 1.445229, 23.753166], [1.445007, 1.445031, 31.668226], [1.445006, 1.445014, 39.583133], [4.334657, 1.445233, 23.75318], [4.335008, 1.445035, 31.66824], [4.33501, 1.445018, 39.583147], [4.335018, 1.44501, 0.000128], [1.445355, 4.334833, 23.753166], [1.445004, 4.335031, 31.668226], [1.445002, 4.335048, 39.583133], [4.334652, 4.334837, 23.75318], [4.335003, 4.335035, 31.66824], [4.335005, 4.335052, 39.583147], [4.335014, 4.334994, 0.000128], [2.7e-05, 3.3e-05, 25.731718], [2.7e-05, 3.3e-05, 33.647005], [2.7e-05, 3.3e-05, 41.56212], [2.889984, 2.890033, 25.733476], [2.889984, 2.890033, 33.647005], [2.889984, 2.890033, 41.561574], [1.444967, 1.445006, 27.711036], [1.445008, 1.445031, 35.625785], [1.444949, 1.444994, 43.540524], [4.335049, 1.44501, 27.711022], [4.335008, 1.445035, 35.625771], [4.335066, 1.444998, 43.54051], [1.444963, 4.335056, 27.711036], [1.445004, 4.335031, 35.625785], [1.444946, 4.335068, 43.540524], [4.335045, 4.33506, 27.711022], [4.335004, 4.335035, 35.625771], [4.335062, 4.335072, 43.54051], [5.779984, 3.3e-05, 21.775368], [5.779984, 3.3e-05, 29.689437], [5.779985, 3.3e-05, 37.60455], [5.779985, 3.3e-05, 45.520153], [2.890026, 2.890033, 29.689823], [2.890026, 2.890033, 37.60455], [2.890026, 2.890033, 45.518006], [6e-06, 3.3e-05, 23.752662], [6e-06, 3.3e-05, 31.668233], [6e-06, 3.3e-05, 39.583349], [2.890005, 2.890033, 23.755204], [2.890006, 2.890033, 31.668233], [2.890006, 2.890033, 39.583129], [2.89, 2.89, -0.00205], [6e-06, 3.3e-05, 27.710741], [6e-06, 3.3e-05, 35.625778], [6e-06, 3.3e-05, 43.540999], [2.890006, 2.890033, 27.711579], [2.890006, 2.890033, 35.625778], [2.890006, 2.890033, 43.540034], [2.890006, 4.4e-05, 25.732042], [2.890006, 4.4e-05, 33.647005], [2.890006, 4.4e-05, 41.561985], [6e-06, 2.890044, 25.732011], [6e-06, 2.890044, 33.647005], [6e-06, 2.890044, 41.561966], [2.890006, 2.2e-05, 21.771051], [2.890005, 2.2e-05, 29.689639], [2.890005, 5.780022, 37.60455], [2.890006, 5.780022, 45.51969], [6e-06, 2.890022, 29.689648], [6e-06, 2.890022, 37.60455], [6e-06, 2.890022, 45.519694]]}}, "run_times": ["r²SCAN relaxation of a strained layer in the DFT code, 4 runs (20 atoms): 20 to 28 s each on 16 vCPUs (AMD EPYC).", "r²SCAN bands and permittivity of a strained layer in the DFT code (20 atoms): 63 s on 16 vCPUs (Intel Xeon).", "r²SCAN, HSE06, dielectric-dependent hybrid and spin–orbit levels of a strained layer in the DFT code, 2 runs (20 atoms): 98 to 128 s each on 16 vCPUs (AMD EPYC, Intel Xeon).", "r²SCAN bands and permittivity of a strained layer in the DFT code (20 atoms): 569 s on 16 vCPUs (Intel Xeon).", "r²SCAN relaxation of the superlattice (120 atoms): 227 s on 16 vCPUs (Intel Xeon)."]}